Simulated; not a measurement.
{"formula": "Ni5Ir", "space_group": "Cm", "property": "electric field gradients and quadrupole couplings", "method": {"name": "r²SCAN", "program": "our DFT code", "known_error": "These runs use our DFT code's usual PAW data, as the ground state did."}, "notes": ["The gradients are for atoms at rest. Vzz is the tensor's principal value of largest size. A coupling is the size of eQVzz/h, for the isotope's tabulated quadrupole moment Q (Stone, IAEA, INDC(NDS)-0833, 2021). A site's number counts its element's sites in the structure's order.", "Spin–orbit coupling is left out, which can move the gradients at and beside Ir. In our tests it moved some heavy elements' by next to nothing, and Bi's in Bi₂Se₃ by over half.", "The gradients are those of the magnetic state, whose order, uneven filling of the orbitals or slight distortion can give a site a gradient or an asymmetry that the structure's symmetry forbids. Where it makes a site's atoms differ, the largest is given. An NQR line leaves out the hyperfine field of that order, which would split it.", "The remaining notes are on the crystal's structure and ground state.", "r²SCAN can give a metal moments that are too large, or that the real one lacks, and can choose the wrong order."], "caution": "Some of these results are doubtful; see the notes after them.", "structure": {"cell": {"a": 9.267, "b": 2.555, "c": 5.956, "beta": 105.7}, "sites": [["Ni", "2a", 0, 0, 0], ["Ni", "2a", 0.0529, 0, 0.5992], ["Ni", "2a", 0.3348, 0, 0.6564], ["Ni", "2a", 0.3907, 0, 0.2777], ["Ni", "2a", 0.6661, 0, 0.3326], ["Ir", "2a", 0.7205, 0, 0.9362]], "relaxed_in": "r²SCAN", "starting_structure": "a calculated one from the Alexandria database"}, "values": {"sites": {"Ni1": {"Vzz_1e21_V_per_m2": 1.67, "asymmetry": 0.84, "isotope": "61Ni", "quadrupole_coupling_size_MHz": 6.54, "highest_NQR_line_MHz": 3.63}, "Ni2": {"Vzz_1e21_V_per_m2": -1.25, "asymmetry": 0.51, "isotope": "61Ni", "quadrupole_coupling_size_MHz": 4.88, "highest_NQR_line_MHz": 2.54}, "Ni3": {"Vzz_1e21_V_per_m2": -1.28, "asymmetry": 0.2, "isotope": "61Ni", "quadrupole_coupling_size_MHz": 5.02, "highest_NQR_line_MHz": 2.53}, "Ni4": {"Vzz_1e21_V_per_m2": -0.52, "asymmetry": 0.36, "isotope": "61Ni", "quadrupole_coupling_size_MHz": 2.04, "highest_NQR_line_MHz": 1.04}, "Ni5": {"Vzz_1e21_V_per_m2": -1.02, "asymmetry": 1.0, "isotope": "61Ni", "quadrupole_coupling_size_MHz": 3.98, "highest_NQR_line_MHz": 2.3}, "Ir": {"Vzz_1e21_V_per_m2": -7.42, "asymmetry": 0.06, "Vzz_axis": "along b (towards a neighbouring Ir)", "isotope": "191Ir", "quadrupole_coupling_size_MHz": 146, "highest_NQR_line_MHz": 73.2}}}, "ground_state": {"method": "r²SCAN", "program": "our DFT code", "energy_above_hull_meV_per_atom": 57, "magnetic_order": "ferromagnetic"}, "notes_on_the_results": {"notes": ["By Löwdin's projections in our DFT code, Ir's d orbitals hold 8.03 electrons, and dxy + dx²−y² − (dxz + dyz)/2 − dz² is +0.11, with z along the axis of Vzz. These counts move charge from anions to cations, so they compare only between sites with like neighbours, and to about 0.03 electron. A positive imbalance makes Vzz more positive, but uneven p orbitals, which aren't counted, often outweigh it.", "The gradient at Ir is less sure than the known error says.", "The gradient at Ni1, Ni2, Ni3, Ni4 and Ni5 is less sure than the known error says. In our repeats of gradients over 0.3 × 10²¹ V/m² that passed our other checks, our DFT code's and VASP's sizes differed by over a quarter at 17 of 48 sites of Ni, against 4% of the sites of most other elements.", "At Ni1, Ni2, Ni3, Ni4 and Ni5, a coarser mesh of k-points may change the gradient by up to a quarter, or by 0.04 × 10²¹ V/m² where it is small.", "Where the asymmetry is near 1, Vzz's sign and axis say little.", "The remaining notes are on the crystal's structure and ground state.", "Another structure of this formula, one from Alexandria in space group C2/m, lies 42 meV per atom below the crystal."]}, "run_times": {"this_property": ["Our DFT code, r²SCAN single point with electric field gradients (6 atoms, 6,144 k-points, spin-polarised): 2.4 min on 16 vCPUs (Intel Xeon).", "Our DFT code, r²SCAN single point with electric field gradients on a coarser k-mesh as a check (6 atoms, 3,240 k-points, spin-polarised): 4.9 min on 16 vCPUs (Intel Xeon).", "Our DFT code, r²SCAN single point (6 atoms, 1,536 k-points, spin-polarised): 76 s on 16 vCPUs (AMD EPYC).", "Together these used 2.3 vCPU-hours."]}}